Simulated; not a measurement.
{"formula": "InCl3", "space_group": "C2/m", "property": "cell", "units": {"volume": "Å³ per atom", "a": "Å", "b": "Å", "c": "Å", "β": "degrees"}, "notes": ["A calculated cell leaves out zero-point and thermal expansion, unless its method names them.", "The starting structure is a calculated one from the Materials Cloud three-dimensional crystals database, as copied in the data set Massive Atomic Diversity, with 8 atoms in the primitive cell.", "A method without structure_from relaxed the crystal itself. Its time sums all of its runs on this crystal, with any search of magnetic orders. A method with structure_from starts from that ground state, whose runs its time leaves out, and so does one with relaxed_again_from, which then relaxes the crystal by its own method. Runs on elements and free atoms, which many crystals share, are mostly left out too. Machines differ, so like runs' times can differ severalfold. K-points are counted before symmetry."], "notes_on_several_methods": [{"methods": ["MACE-MPA-0 (a learned potential that was trained on PBE), at its own relaxed structure and not DFT's", "PET-MAD (a learned potential that was trained on r²SCAN), at its own relaxed structure and not DFT's", "PET-OMat (a learned potential that was trained on PBE), at its own relaxed structure and not DFT's", "PET-OMATPES (a learned potential that was trained on r²SCAN), at its own relaxed structure and not DFT's"], "note": "If its parts are held together only weakly, the volume can be far off, since the energy then changes little with the gaps between them and no potential has dispersion."}], "caution": "Some of these results are doubtful; see the notes after them.", "calculated": {"learned potentials": [{"method": "MACE-MPA-0 (a learned potential that was trained on PBE), at its own relaxed structure and not DFT's", "program": "UPET 0.3.1; MACE 0.3.16; ASE 3.30", "calculation": "a look by learned potentials", "values": {"volume": 32.19}, "vCPU_hours": 0.31, "longest_run": "The learned potentials MACE-MPA-0, PET-MAD, PET-OMat and PET-OMATPES, relaxation in each (40 atoms): 99 s on 4 vCPUs (Intel Xeon)", "time_is_shared_with": ["PET-MAD", "PET-OMATPES", "PET-OMat"]}, {"method": "PET-MAD (a learned potential that was trained on r²SCAN), at its own relaxed structure and not DFT's", "program": "UPET 0.3.1; MACE 0.3.16; ASE 3.30", "calculation": "a look by learned potentials", "values": {"volume": 27.66}, "vCPU_hours": 0.31, "longest_run": "The learned potentials MACE-MPA-0, PET-MAD, PET-OMat and PET-OMATPES, relaxation in each (40 atoms): 99 s on 4 vCPUs (Intel Xeon)", "time_is_shared_with": ["PET-OMATPES", "PET-OMat", "MACE-MPA-0"]}, {"method": "PET-OMat (a learned potential that was trained on PBE), at its own relaxed structure and not DFT's", "program": "UPET 0.3.1; MACE 0.3.16; ASE 3.30", "calculation": "a look by learned potentials", "values": {"volume": 31.3}, "vCPU_hours": 0.31, "longest_run": "The learned potentials MACE-MPA-0, PET-MAD, PET-OMat and PET-OMATPES, relaxation in each (40 atoms): 99 s on 4 vCPUs (Intel Xeon)", "time_is_shared_with": ["PET-MAD", "PET-OMATPES", "MACE-MPA-0"]}, {"method": "PET-OMATPES (a learned potential that was trained on r²SCAN), at its own relaxed structure and not DFT's", "program": "UPET 0.3.1; MACE 0.3.16; ASE 3.30", "calculation": "a look by learned potentials", "values": {"volume": 28.05}, "vCPU_hours": 0.31, "longest_run": "The learned potentials MACE-MPA-0, PET-MAD, PET-OMat and PET-OMATPES, relaxation in each (40 atoms): 99 s on 4 vCPUs (Intel Xeon)", "time_is_shared_with": ["PET-MAD", "PET-OMat", "MACE-MPA-0"]}], "the local density approximation": [{"method": "LDA", "program": "our DFT code", "values": {"volume": 24.91, "a": 6.333, "b": 10.947, "c": 6.105, "β": 109.68}, "vCPU_hours": 0.074, "longest_run": "Our DFT code, LDA single point with band energies (8 atoms, 60 k-points, bands at 106 k-points): 13 s on 4 vCPUs (Intel Xeon)"}], "GGAs": [{"method": "BLYP", "program": "our DFT code", "caution": "Some of these results are doubtful; see the notes after them.", "values": {"volume": 53.18, "a": 6.74, "b": 11.673, "c": 11.038, "β": 101.51}, "vCPU_hours": 0.13, "longest_run": "Our DFT code, BLYP relaxation (8 atoms, 36 k-points, 29 steps): 37 s on 4 vCPUs (Intel Xeon)", "notes_on_the_results": {"notes": ["Its relaxation moved far from the starting structure, so its bonding may differ from the real crystal's."]}}, {"method": "PBE", "program": "VASP 6.6.1", "values": {"volume": 32.15, "a": 6.586, "b": 11.403, "c": 7.156, "β": 106.83}}, {"method": "PBE", "program": "our DFT code", "values": {"volume": 32.24, "a": 6.589, "b": 11.408, "c": 7.164, "β": 106.66}, "vCPU_hours": 0.073, "longest_run": "Our DFT code, PBE relaxation (8 atoms, 36 k-points, 9 steps): 12 s on 4 vCPUs (Intel Xeon)"}, {"method": "PBEsol", "program": "our DFT code", "values": {"volume": 28.8, "a": 6.456, "b": 11.175, "c": 6.705, "β": 107.7}, "vCPU_hours": 0.073, "longest_run": "Our DFT code, PBEsol single point with band energies (8 atoms, 36 k-points, bands at 97 k-points): 12 s on 4 vCPUs (Intel Xeon)"}, {"method": "PBEsol", "program": "VASP 6.6.1", "values": {"volume": 28.71, "a": 6.453, "b": 11.171, "c": 6.69, "β": 107.72}}, {"method": "revPBE", "program": "our DFT code", "caution": "Some of these results are doubtful; see the notes after them.", "values": {"volume": 39.05, "a": 6.692, "b": 11.591, "c": 8.328, "β": 104.73}, "vCPU_hours": 0.099, "longest_run": "Our DFT code, revPBE relaxation (8 atoms, 36 k-points, 14 steps): 19 s on 4 vCPUs (Intel Xeon)", "notes_on_the_results": {"notes": ["Its relaxation moved far from the starting structure, so its bonding may differ from the real crystal's."]}}, {"method": "RPBE", "program": "our DFT code", "caution": "Some of these results are doubtful; see the notes after them.", "values": {"volume": 35.73, "a": 6.712, "b": 11.622, "c": 7.632, "β": 106.19}, "vCPU_hours": 0.096, "longest_run": "Our DFT code, RPBE single point with band energies (8 atoms, 32 k-points, bands at 76 k-points): 15 s on 4 vCPUs (Intel Xeon)"}], "GGAs with dispersion forces": [{"method": "BEEF-vdW", "program": "VASP 6.6.1", "values": {"volume": 29.28, "a": 6.589, "b": 11.395, "c": 6.605, "β": 109.16}}, {"method": "optB86b-vdW", "program": "VASP 6.6.1", "values": {"volume": 26.56, "a": 6.434, "b": 11.132, "c": 6.295, "β": 109.54}}, {"method": "optB88-vdW", "program": "VASP 6.6.1", "values": {"volume": 26.74, "a": 6.464, "b": 11.18, "c": 6.286, "β": 109.68}}, {"method": "PBE+D3", "program": "our DFT code", "values": {"volume": 27.08, "a": 6.466, "b": 11.183, "c": 6.351, "β": 109.39}, "vCPU_hours": 0.058, "longest_run": "Our DFT code, PBE+D3 relaxation (8 atoms, 36 k-points, 7 steps): 10 s on 4 vCPUs (Intel Xeon)"}, {"method": "rev-vdW-DF2", "program": "VASP 6.6.1", "values": {"volume": 26.74, "a": 6.451, "b": 11.159, "c": 6.306, "β": 109.52}}, {"method": "revPBE+D3", "program": "our DFT code", "values": {"volume": 26.53, "a": 6.439, "b": 11.142, "c": 6.283, "β": 109.63}, "vCPU_hours": 0.056, "longest_run": "Our DFT code, revPBE+D3 single point with band energies (8 atoms, 40 k-points, bands at 118 k-points): 10 s on 4 vCPUs (Intel Xeon)"}, {"method": "rVV10", "program": "VASP 6.6.1", "values": {"volume": 26.78, "a": 6.498, "b": 11.234, "c": 6.244, "β": 109.92}}, {"method": "vdW-DF-cx", "program": "VASP 6.6.1", "values": {"volume": 27.18, "a": 6.435, "b": 11.136, "c": 6.421, "β": 109.06}}, {"method": "vdW-DF2", "program": "VASP 6.6.1", "values": {"volume": 28.87, "a": 6.655, "b": 11.499, "c": 6.418, "β": 109.86}}, {"method": "vdW-DF3-opt2", "program": "VASP 6.6.1", "values": {"volume": 26.28, "a": 6.427, "b": 11.117, "c": 6.249, "β": 109.66}}], "meta-GGAs": [{"method": "LAK", "program": "VASP 6.6.1", "values": {"volume": 27.16, "a": 6.538, "b": 11.267, "c": 6.269, "β": 109.81}}, {"method": "MS2", "program": "VASP 6.6.1", "values": {"volume": 28.92, "a": 6.482, "b": 11.22, "c": 6.691, "β": 108.04}}, {"method": "revTPSS", "program": "VASP 6.6.1", "caution": "Some of these results are doubtful; see the notes after them.", "values": {"volume": 34.36, "a": 6.53, "b": 11.308, "c": 7.727, "β": 105.5}}, {"method": "r²SCAN", "program": "our DFT code", "values": {"volume": 28.1, "a": 6.482, "b": 11.216, "c": 6.529, "β": 108.71}, "vCPU_hours": 0.078, "longest_run": "Our DFT code, r²SCAN single point with band energies (8 atoms, 36 k-points, bands at 107 k-points): 16 s on 4 vCPUs (Intel Xeon)"}, {"method": "r²SCAN", "program": "VASP 6.6.1", "values": {"volume": 28.07, "a": 6.481, "b": 11.214, "c": 6.523, "β": 108.69}}, {"method": "r²SCAN", "program": "ABINIT 10.8.3", "values": {"volume": 28.34, "a": 6.492, "b": 11.229, "c": 6.554, "β": 108.37}}, {"method": "r²SCAN+D3", "program": "our DFT code", "values": {"volume": 26.63, "a": 6.431, "b": 11.122, "c": 6.316, "β": 109.43}, "vCPU_hours": 0.066, "longest_run": "Our DFT code, r²SCAN+D3 single point with band energies (8 atoms, 40 k-points, bands at 118 k-points): 11 s on 4 vCPUs (Intel Xeon)"}, {"method": "r²SCAN+D4", "program": "our DFT code", "values": {"volume": 26.89, "a": 6.442, "b": 11.142, "c": 6.351, "β": 109.32}, "vCPU_hours": 0.067, "longest_run": "Our DFT code, r²SCAN+D4 relaxation (8 atoms, 36 k-points, 7 steps): 12 s on 4 vCPUs (Intel Xeon)"}, {"method": "r²SCAN+rVV10", "program": "our DFT code", "values": {"volume": 26.3, "a": 6.413, "b": 11.092, "c": 6.277, "β": 109.52}, "vCPU_hours": 0.1, "longest_run": "Our DFT code, r²SCAN+rVV10 relaxation (8 atoms, 36 k-points, 7 steps): 14 s on 4 vCPUs (AMD EPYC)"}, {"method": "SCAN", "program": "VASP 6.6.1", "values": {"volume": 27.48, "a": 6.463, "b": 11.174, "c": 6.441, "β": 109.04}}], "hybrid functionals": [{"method": "B3LYP", "program": "our DFT code", "caution": "Some of these results are doubtful; see the notes after them.", "values": {"volume": 46.33, "a": 6.637, "b": 11.496, "c": 9.936, "β": 102.11}, "vCPU_hours": 0.55, "longest_run": "Our DFT code, B3LYP relaxation (8 atoms, 18 k-points, 18 steps): 62 s on 16 vCPUs (AMD EPYC)", "notes_on_the_results": {"notes": ["Its relaxation moved far from the starting structure, so its bonding may differ from the real crystal's."]}}, {"method": "HSE06", "program": "our DFT code", "values": {"volume": 31.34, "a": 6.52, "b": 11.29, "c": 7.095, "β": 106.27}, "vCPU_hours": 0.34, "longest_run": "Our DFT code, HSE06 relaxation (8 atoms, 18 k-points, 9 steps): 26 s on 16 vCPUs (Intel Xeon)"}, {"method": "HSE06", "program": "VASP 6.6.1", "values": {"volume": 31.86, "a": 6.519, "b": 11.286, "c": 7.255, "β": 107.26}}, {"method": "HSE06+D3", "program": "our DFT code", "values": {"volume": 25.98, "a": 6.392, "b": 11.054, "c": 6.244, "β": 109.62}, "vCPU_hours": 0.28, "longest_run": "Our DFT code, HSE06+D3 relaxation (8 atoms, 20 k-points, 6 steps): 26 s on 16 vCPUs (Intel Xeon)"}, {"method": "HSEsol", "program": "our DFT code", "values": {"volume": 28.66, "a": 6.431, "b": 11.133, "c": 6.704, "β": 107.2}, "vCPU_hours": 0.64, "longest_run": "Our DFT code, HSEsol relaxation (8 atoms, 18 k-points, 9 steps): 94 s on 16 vCPUs (AMD EPYC)"}, {"method": "PBE0", "program": "our DFT code", "values": {"volume": 31.3, "a": 6.516, "b": 11.283, "c": 7.095, "β": 106.23}, "vCPU_hours": 0.44, "longest_run": "Our DFT code, PBE0 relaxation (8 atoms, 18 k-points, 8 steps): 47 s on 16 vCPUs (AMD EPYC)"}, {"method": "r²SCAN0", "program": "our DFT code", "values": {"volume": 27.95, "a": 6.456, "b": 11.171, "c": 6.531, "β": 108.3}, "vCPU_hours": 0.25, "longest_run": "Our DFT code, r²SCAN0 relaxation (8 atoms, 18 k-points, 6 steps): 21 s on 16 vCPUs (Intel Xeon)"}, {"method": "r²SCANh", "program": "our DFT code", "values": {"volume": 28.04, "a": 6.471, "b": 11.197, "c": 6.53, "β": 108.51}, "vCPU_hours": 0.22, "longest_run": "Our DFT code, r²SCANh relaxation (8 atoms, 18 k-points, 4 steps): 16 s on 16 vCPUs (Intel Xeon)"}]}, "without_a_value": [{"methods": ["AM05 in VASP"], "why": "It gave no result. The electrons did not reach self-consistency."}, {"methods": ["r²SCAN-L in VASP"], "why": "Our set-up doesn't run it."}, {"methods": ["OFR2 in VASP"], "why": "Our set-up doesn't run it."}], "notes_on_the_results": {"notes_on_several_methods": [{"methods": ["BLYP", "revPBE", "RPBE", "revTPSS", "B3LYP"], "note": "Its layers, chains or molecules are all but unbound in this functional, so its volume probably depends on where the relaxation stopped."}]}}